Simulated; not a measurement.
{"formula": "Ca6Zn2O", "space_group": "P2_1/c", "property": "relaxed structure and formation energy", "method": {"name": "r²SCAN", "program": "dft", "known_error": "On alloys and other crystals with few anions or none in our tests, it missed measured formation enthalpies by 0.05 eV per atom and volumes by 1.5% on average. Its competing phases and elements may have used one too. Put on one zero, their energies agreed within 0.13 meV per atom in nine of ten, but about one magnetic run in fifty ended in another state."}, "notes": ["A learned potential took the relaxation's first steps, and DFT finished it. No distortion of lower symmetry was looked for, except any that an order of spins or orbitals brings, so the crystal may be unstable against one.", "The hull is built from a list of measured and predicted phases of these elements, in the same method. Most of those were relaxed by a learned potential and then loosely by DFT, which in a few left the potential's cell as it was.", "The states at the Fermi level are averaged over about 0.1 eV.", "A label such as Ca1 counts that element's sites, in the structure's order.", "The formation energy is relative to fcc Ca, hcp Zn and O₂ molecules.", "Our list of phases has no other structure of this formula, so none was compared."], "caution": "Some of these results are doubtful; see the notes after them.", "structure": {"cell": {"a": 6.774, "b": 7.314, "c": 11.9, "beta": 123.17}, "sites": [["Ca", "4e", 0.1353, 0.0215, 0.2359], ["Ca", "4e", 0.2205, 0.7083, 0.0482], ["Ca", "4e", 0.3437, 0.1794, 0.0474], ["Zn", "4e", 0.2834, 0.0843, 0.7505], ["O", "2a", 0, 0, 0]], "relaxed_in": "r²SCAN", "before_relaxation": {"source": "a calculated one from the Alexandria database", "space_group": "P2_1/c", "cell": {"a": 6.854, "b": 7.403, "c": 11.849, "beta": 123.53}, "sites": [["Ca", "4e", 0.1393, 0.0196, 0.2381], ["Ca", "4e", 0.2199, 0.708, 0.0474], ["Ca", "4e", 0.345, 0.1805, 0.0473], ["Zn", "4e", 0.283, 0.0849, 0.7505], ["O", "2a", 0, 0, 0]]}}, "values": {"formation_energy_eV_per_atom": -0.765, "energy_above_hull_meV_per_atom": 64, "cohesive_energy_eV_per_atom": 2.8, "band_gap_eV": 0.0, "states_at_fermi_level_per_eV_per_atom": 0.67, "unenhanced_sommerfeld_coefficient_mJ_per_K2_per_mol_of_atoms": 1.57, "density_g_per_cm3": 2.61, "volume_Å3_per_atom": 27.42, "magnetic_order": "ferromagnetic", "kind_of_order_is_decided_in_this_method": false, "net_moment_μB_per_formula_unit": 0.07, "dimensions_of_bonding": 3, "is_polar": false, "nearest_neighbours_Å": {"Ca–O": 2.44, "Ca–Zn": 3.03}, "neighbours": {"Ca1": "1 O at 2.44 Å and 2 Zn at 3.03 Å", "Ca2": "1 O at 2.48 Å, 3 Zn (1 at 3.07, 1 at 3.24 and 1 at 3.44 Å) and 4 Ca at 3.44 to 3.55 Å", "Ca3": "1 O at 2.45 Å and 3 Zn (1 at 3.04, 1 at 3.17 and 1 at 3.40 Å)", "Zn": "8 Ca at 3.03 to 3.44 Å", "O": "6 Ca (2 at 2.44, 2 at 2.45 and 2 at 2.48 Å) [OCa₆ octahedron]"}, "lowest_mixture_of_other_formulas": [{"formula": "Ca2Zn", "space_group": "I4/mmm", "share_of_atoms": 0.667, "formation_energy_eV_per_atom": -0.171, "structure_is_by_analogy": true}, {"formula": "CaO", "space_group": "Fm-3m", "share_of_atoms": 0.222, "formation_energy_eV_per_atom": -3.219, "structure_is_from": "the Materials Project"}, {"formula": "Ca", "share_of_atoms": 0.111}], "energy_above_that_mixture_meV_per_atom": 64}, "notes_on_the_results": {"notes": ["The relaxed crystal is itself among the listed phases, one from Alexandria.", "The magnetic order is undecided, since no order with opposed spins was tried. DFT often gives a metal weak moments that the real one lacks, so this one's may not be real."]}, "run_times": {"relaxation_and_ground_state": ["The learned potential PET-MAD, first guess at the structure, which DFT may not use (18 atoms): 19 s on 4 vCPUs (Intel Xeon).", "r²SCAN single point (18 atoms, 24 k-points, spin-polarised): 62 s on 4 vCPUs (AMD EPYC).", "r²SCAN single point, 5 runs (18 atoms): from 15 s (72 k-points, light settings) to 1.8 min (200 k-points, spin-polarised) on 16 vCPUs (AMD EPYC), summing to 3.8 min.", "r²SCAN relaxation, 2 runs (18 atoms, 90 k-points): 30 s (7 steps) and 1.8 min (spin-polarised, 6 steps) on 16 vCPUs (AMD EPYC).", "r²SCAN single point with band energies (18 atoms, 200 k-points, bands at 162 k-points, spin-polarised): 2.5 min on 16 vCPUs (AMD EPYC).", "Together these used 2.4 vCPU-hours."]}}